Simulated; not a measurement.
{"series": "The residual resistivity of aluminides with Ni on sites of the other element, about 12 for each 100 of all the crystal's sites", "what_changes": "the host", "about": "These values are gathered from the members' own records, and the series may have further members that aren't given here. A pair of members is compared in the methods that have both. The methods disagree on it if two put it in opposite orders, each by more than any stated margin, and it's otherwise too close to tell if one is within that margin. Signs are counted likewise. A percentage is null where the mean size is within the margin. Agreement between methods doesn't show that they're right.", "quantities": [{"quantity": "the residual resistivity, in µΩ·cm", "methods_and_checks": ["The Kubo–Greenwood formula on plane-wave DFT in VASP, with our own extrapolation from an added scattering rate η to none, in three random supercells of about 200 sites, with their atoms at rest after relaxations by a learned potential and then PBEsol. The cells' scatter leaves a value unsure by several per cent or more, in all the methods alike, so close members' order is unsure. We didn't calculate whether a crystal would hold so much disorder. We compared about 680 of our results with about 3 defects for each 100 sites, in PBEsol, with the dilute limit by another method and program, which they needn't match exactly. In hosts with ample carriers, about 530 defects with no spin gave a median of 0.99 times that limit, with four fifths between 0.78 and 1.22 times, and all between 0.3 and 2.5. Another 70 weak scatterers, whose limit is under 5 µΩ·cm, gave 0.8 to 2.3 times, and 34 that were run with spin 0.2 to 1.9. In semimetals and other hosts with few carriers, 46 gave 0.1 to 3.3 times. That leaves out the cases that we call unresolved and ten whose guests lay in another place, and no larger amount was compared. The functionals share these errors, so their spread is no bound on them. This method narrowly passed its lab check on crystals. r²SCAN (or PBEsol, for three with moments) was off by a factor of 1.32 on average, where our limit for passing is 1.35, against the measured residual resistivities of 21 crystals with 2 to 26% of vacancies or solutes. It gave 0.6 to 1.3 times the measured value, but 3.5 times for one nitride whose perfect crystal is unstable. It put in the right order all ten pairs that differ only in amount, and whose measured values differ by over 20%. None had interstitials or exchanged atoms, and none was of NiAl, TiN, Ru, Mo, Rh or Ir."], "members": [{"member": "RhAl (CsCl type), with 11.8 for each 100 of all its sites, which is 24% of its Rh sites", "r²SCAN": 37.2, "PBEsol": 33.1, "LDA": 31.9}, {"member": "RuAl (CsCl type), with 11.8 for each 100 of all its sites, which is 24% of its Ru sites", "r²SCAN": 27.0, "PBEsol": 28.4, "LDA": 28.8}], "agreement": {"margin": 2.0, "all methods": {"on_each_member's_sign": {"agree": 2, "disagree": 0}, "on_each_pair's_order": {"agree": 1, "disagree": 0}}, "PBEsol against r²SCAN": {"on_each_member's_sign": {"agree": 2, "disagree": 0}, "on_each_pair's_order": {"agree": 1, "disagree": 0}, "mean_difference": -1.35, "mean_absolute_difference_as_percent_of_the_mean_size": 8.6, "mean_absolute_difference_in_changes_between_members_as_percent_of_their_mean_size": 53.9}, "LDA against r²SCAN": {"on_each_member's_sign": {"agree": 2, "disagree": 0}, "on_each_pair's_order": {"agree": 1, "disagree": 0}, "mean_difference": -1.75, "mean_absolute_difference_as_percent_of_the_mean_size": 11.1, "mean_absolute_difference_in_changes_between_members_as_percent_of_their_mean_size": 69.6}}}]}